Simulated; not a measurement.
{"formula": "Ba3BPS7", "space_group": "Pnma", "property": "vacancy", "of": {"defect": "S vacancy", "site": ["S", "4c", 0.4655, 0.25, 0.9189], "charge": 0}, "method": {"name": "r²SCAN+rVV10 supercell, relaxed in a fixed cell", "program": "dft", "known_error": "In 25 pure metals the vacancy's energy was 0.3 eV from the measured one on average and up to 1.1 eV off, and five vacancies other than O's in compounds with a gap were 0.2 to 1.1 eV too low; no alloy or metallic compound was checked, and of magnetic compounds only two oxides, whose O vacancies were 0.3 and 0.9 eV too high."}, "notes": ["It is in a supercell of 96 atoms that repeats every 11.0 Å.", "In the compound the chemical potential of S is at most its element's, and wherever it is lower, the vacancy costs less by as much.", "Only the neutral defect was calculated, though in a crystal with a gap a charged one may cost less.", "An element's sites are numbered in the order in which the structure lists them.", "The remaining notes are on the crystal's structure and ground state.", "The gap in r²SCAN+rVV10 is typically 20 to 30% too narrow, by our tests."], "values": {"formation_energy_with_its_atom_put_in_its_element_eV": 1.52, "the_same_with_no_atom_moved_eV": 2.19, "element_as": "orthorhombic S₈ (space group Fddd)", "change_of_net_moment_muB": 0.0}, "structure": {"cell": {"a": 8.809, "b": 6.583, "c": 21.145}, "sites": [["Ba", "4c", 0.0054, 0.25, 0.1016], ["Ba", "4c", 0.4125, 0.25, 0.7753], ["Ba", "4c", 0.4891, 0.25, 0.076], ["B", "4c", 0.2599, 0.25, 0.2259], ["P", "4c", 0.2401, 0.25, 0.9433], ["S", "4c", 0.0939, 0.25, 0.8685], ["S", "4c", 0.2067, 0.25, 0.3094], ["S", "4c", 0.4655, 0.25, 0.9189], ["S", "8d", 0.213, 0.5023, 0.998], ["S", "8d", 0.2215, 0.5152, 0.6814]], "relaxed_in": "r²SCAN+rVV10", "starting_structure": "a measured one from the Crystallography Open Database"}, "ground_state": {"method": "r²SCAN+rVV10", "program": "dft", "energy_above_hull_meV_per_atom": 0, "magnetic_order": "none"}, "notes_on_the_results": {"notes": ["Of the sites that DFT relaxed, the cheapest is S3.", "Relaxing moves the nearest atom, P, by 0.28 Å inwards. The only distance that shortens by 0.4 Å or more, to under 3.6 Å, is Ba–P, from 3.86 to 3.25 Å.", "The crystal's gap in r²SCAN+rVV10 is 2.54 eV, and the vacancy leaves no level deep in it, and no free electrons or holes. Its filled levels lie in the valence band or near it, so any electrons that it frees lie that low, which doesn't rule out a deep donor.", "A learned potential (PET-OMat) gave DFT its first guesses, and found no other low minimum by pushing the atoms around this vacancy. From the undistorted crystal, DFT reached the same energy. Also relaxed: S4, 0.15 eV higher (its largest move is P's 0.40 Å); S1, 0.25 eV higher (its largest move is P's 0.26 Å). Further sites were relaxed only with that potential, which puts S5 and S2 higher, though it can misrank them."]}, "run_times": {"this_property": ["The learned potential PET-OMat, relaxations of a supercell with a vacancy (95 atoms, 5 defect positions): 73 s on 16 vCPUs (AMD EPYC).", "r²SCAN+rVV10 relaxation in a fixed cell, 6 runs (4 k-points): from 47 s (95 atoms, 5 steps) to 63 s (95 atoms, 8 steps) on 16 vCPUs (Intel Xeon), summing to 5.3 min.", "r²SCAN+rVV10 single point, 17 runs: from 11 s (48 atoms, 8 k-points) to 2.5 min (95 atoms, 4 k-points, spin-polarised) on 16 vCPUs, summing to 16 min.", "Together these used 6.0 vCPU-hours.", "Its runs, timed or not, include those on the perfect crystal, but not any shared ones behind its element's energy."]}}